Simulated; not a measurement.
{"formula": "Ca5AuZn2", "space_group": "I4/mcm", "property": "surface energy and work function", "of": {"face": "(0 0 1)", "terminations": ["Au, with 2 Ca at 1.60 Å beneath it as cut", "2 Ca, with CaZn2 at 2.39 Å beneath it as cut"]}, "method": {"name": "r²SCAN on a slab", "program": "dft", "known_error": "In our r²SCAN tests, work functions were 0.2 eV too low on average and up to 0.7 (37 faces of 16 crystals), and five elements' mean surface energies within 21% of measurement; compounds' are untested."}, "notes": ["The surface stress is rough: in our test on one face of a metal, it went from 0.8 to 1.9 N/m with the mesh and the thickness.", "The cut breaks 21.0 Ca–Ca (3.56 to 4.16 Å) and 17.5 Ca–Au (3.21 to 3.99 Å) bonds per nm², for the two new faces together.", "The slab's two sides differ, so its energy and stress are their means, and any pair of numbers is in the order of the terminations.", "The slab is bare and stoichiometric. A learned potential (PET-OMat) chose its cut and starting positions, from which r²SCAN relaxed it, with its middle held. A reconstruction may have been missed, and no other thickness was tried.", "The values leave out spin–orbit coupling."], "values": {"mean_surface_energy_J_per_m2": 0.68, "work_function_eV": [3.32, 2.81], "mean_tensile_surface_stress_averaged_over_directions_N_per_m": -1.5, "outer_atoms_move_out_from_slab_middle_A": [{"Au": -0.96}, {"Ca": -0.15}]}, "structure": {"cell": {"a": 7.557, "c": 15.951}, "sites": [["Ca", "4c", 0, 0, 0], ["Ca", "16l", 0.1761, 0.6761, 0.1499], ["Au", "4a", 0, 0, 0.25], ["Zn", "8h", 0.3863, 0.8863, 0]], "relaxed_in": "r²SCAN", "starting_structure": "a calculated one from the Alexandria database", "slab": {"atoms": 32, "thickness_A": 16.0, "surface_cell": {"a": 7.56, "b": 7.56, "gamma": 90.0}}}, "ground_state": {"method": "r²SCAN", "program": "dft", "energy_above_hull_meV_per_atom": 14, "magnetic_order": "none"}, "notes_on_the_results": {"notes": ["Relaxing forms new Ca–Au bonds of 3.04 Å in place of severed ones.", "Another cut of this face gives 0.66 J/m²."]}, "run_times": {"this_property": ["The learned potential PET-OMat, first guess at the structure, which DFT may not use (16 atoms): 7 s on 4 vCPUs (AMD EPYC).", "The learned potential PET-OMat, screening and relaxations of candidate slabs, 3 runs (at most 112 atoms): from 66 s (1 face) to 4.9 min (13 faces) on 16 vCPUs (AMD EPYC), summing to 7.4 min.", "r²SCAN relaxation in a fixed cell, 7 runs (cell with vacuum): from 33 s (32 atoms, 16 k-points, 4 steps) to 8.5 min (64 atoms, 12 k-points, 8 steps) on 16 vCPUs, summing to 19 min.", "r²SCAN single point, 11 runs: from 33 s (32 atoms, 36 k-points, cell with vacuum) to 3.2 min (16 atoms, 480 k-points) on 16 vCPUs, summing to 17 min.", "Together these used 11 vCPU-hours.", "These runs were for 7 cuts of its faces together."]}}